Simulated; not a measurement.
{"material": "amorphous SiO₂/largely crystalline HfO₂ with an oxide layer of 75% Al and 25% Eu", "family": "dipole layers between amorphous silica and largely crystalline hafnia", "design": {"dopant": "Eu", "codopant": "Al", "share": 75}, "added_cations_1e14_per_cm2": {"Al": 5.44, "Eu": 1.81}, "method": "Learned potentials made this structure. NEP89 quenched the two films, and PET-MAD relaxed them, and then, with every mass set to 25 u, melted the middle of the stack at 5000 K, held it at 3200 K for 4.5 ps, cooled it to 1400 K in 9 ps and then to 100 K, and relaxed it. r²SCAN in VASP at 420 eV (PAW, Γ point, dipole correction) then relaxed it for up to 12 steps, towards 0.12 eV/Å. Atoms tagged 0 stayed where the potentials put them, and those tagged 2 moved as one body. A threshold shift is the vacuum step of a blank, which is the same stack with a layer of HfO₂, less this stack's. The learned potential is poor for open 4f shells, so it melted Y in place of Eu, and only the DFT relaxation tells the two apart. There Eu is trivalent, with its 4f electrons held in the core, so their levels are left out of the gap. Our DFT code has no PAW file of Eu, Gd or Yb with 4f in the core, so VASP calculated these cells. The undoped ones are our DFT code's.", "check_against_measurements": "This method missed its check: for six elements, differences between mean shifts were 0.32 V off, where 0.25 was allowed and predicting no change gives 0.44. That supports a large change's direction, and not its size. The other quantities are unchecked. Measured with Al alone, in other stacks: +40 mV for each 10¹⁴/cm² (Suarez-Segovia et al., IEEE Electron Device Letters), and +0.12 V for 0.56 nm of its oxide (Zheng et al., IEEE Transactions on Electron Devices, 2022). No measured shift was compared for Eu.", "limits": "There is no silicon channel, gate metal or fixed charge, and the layer was put at the interface by hand. The potentials have no explicit long-range electrostatics. PET-MAD's energies favour large dipoles more than r²SCAN's do, so it probably exaggerates differences between layers. The slab's free faces can set its gap. The melt's height is fixed by an assumed volume for each oxide, which the added thickness mostly repeats.", "note": "This is one small glass. Its step scatters from glass to glass by 0.6 to 1.2 V, depending on the layer, so only the mean of many is a prediction. A state's shares are of its weight inside VASP's PAW spheres, and another division would give other shares.", "zero_of_the_shifts": "The blank only adds HfO₂ to HfO₂, which should shift nothing, yet its vacuum step lies 0.26 ± 0.05 V from that of the stack with no layer, for an unknown cause. So the zero of these shifts is unsure by about that much, and those from the blank were mostly more negative than the measured ones.", "threshold_shift_of_all_cells_V": {"mean": 0.061, "standard_error": 0.088, "cells": 125, "mean_from_the_stack_with_no_layer": 0.329}, "r2SCAN": {"vacuum_step_hafnia_less_silica_eV": -1.556, "slab_gap_eV": 3.663, "highest_filled_state_shares": {"O": 0.94, "Si": 0.0, "Hf": 0.05, "Al": 0.0, "Eu": 0.0}, "lowest_empty_state_shares": {"O": 0.2, "Si": 0.0, "Hf": 0.79, "Al": 0.0, "Eu": 0.01}, "threshold_shift_V": 1.102, "largest_force_left_eV_per_angstrom": 0.168, "dopants": {"Al": {"effective_coordination_number": 4.14, "oxygen_bond_angstrom": 1.799, "share_of_its_oxygens_on_Si": 0.42, "share_of_its_oxygens_on_Hf": 0.47}, "Eu": {"effective_coordination_number": 5.51, "oxygen_bond_angstrom": 2.31, "share_of_its_oxygens_on_Si": 0.62, "share_of_its_oxygens_on_Hf": 0.38}}, "Si_O_Si_bridges": 42, "oxygens_on_one_Si": 12, "O_O_bonds": 0}, "structure_from_the_learned_potentials": {"cell_angstrom": [10.5, 10.5, 29.0], "elements": "O O Si Si Si O O O Si O O Si O O Si O Si O Si Si O O O O O Si O Si O O O O Si O Si Si O O Si O O O O Si O O O O O O Si O O Si O O O O O O Si O Si O Si Si O O O Si Si O O O O O O O Hf O O Hf O Hf O Hf Hf O Hf O Hf Hf O O Hf O O O Hf O O O O O O Hf O O Hf O O Hf O O Hf O Hf O Hf O Hf Hf Hf O Hf O Hf O O O Hf O O O O O O O O O Hf O O Hf O O Al O O Al O O O O Al O O O O Al Eu Eu Al Al", "tags": "11100011100110011011101000011110000000100010011110101111001111101011100022111121112122111221121122212221122111211111211112212211121212112211111211111111111111111111", "positions_angstrom": [[8.059, 8.783, 10.994], [0.159, 2.926, 12.195], [1.033, 6.668, 11.164], [5.177, 0.056, 6.974], [10.236, 8.836, 7.36], [8.065, 0.122, 8.673], [5.081, 2.647, 14.64], [10.172, 1.641, 9.122], [7.315, 9.186, 14.67], [1.141, 4.42, 7.753], [4.697, 5.555, 5.793], [1.749, 2.906, 11.904], [8.804, 9.841, 14.614], [2.021, 5.082, 5.389], [1.091, 3.98, 6.187], [1.422, 0.153, 10.643], [7.069, 7.782, 11.867], [6.965, 6.523, 6.937], [8.608, 1.347, 9.622], [4.726, 4.206, 9.494], [1.081, 6.17, 9.631], [5.476, 10.496, 8.537], [8.491, 7.014, 9.307], [4.266, 1.364, 6.575], [8.49, 2.088, 6.944], [3.159, 6.142, 5.919], [2.283, 10.496, 5.603], [5.709, 1.286, 9.682], [1.829, 2.653, 10.292], [3.189, 4.68, 9.362], [7.637, 6.254, 11.713], [9.384, 10.019, 6.564], [2.674, 8.983, 6.117], [4.204, 9.258, 6.694], [2.622, 1.268, 6.587], [8.585, 3.684, 6.6], [8.774, 4.814, 7.781], [2.877, 6.382, 7.506], [1.26, 1.336, 9.501], [6.706, 0.15, 6.368], [2.934, 7.616, 5.235], [1.292, 8.655, 6.949], [0.37, 10.434, 13.079], [8.154, 0.487, 7.095], [1.854, 2.555, 6.009], [8.825, 1.282, 11.221], [5.117, 4.972, 10.869], [7.237, 8.081, 13.467], [4.709, 2.576, 9.476], [9.471, 7.399, 7.167], [9.13, 2.453, 12.292], [7.084, 4.106, 6.01], [6.386, 4.929, 13.744], [9.798, 0.497, 14.163], [7.168, 2.142, 9.518], [4.052, 5.837, 13.51], [10.009, 3.853, 5.754], [5.543, 4.683, 8.157], [2.993, 9.696, 12.779], [10.471, 7.874, 11.109], [9.295, 8.262, 10.028], [8.2, 3.754, 12.17], [1.786, 0.073, 12.25], [2.164, 1.002, 8.147], [7.704, 5.126, 12.844], [2.068, 5.464, 8.57], [2.52, 4.092, 12.62], [5.503, 0.754, 11.183], [6.061, 10.146, 14.488], [8.352, 6.4, 7.799], [6.032, 5.204, 6.683], [10.206, 9.215, 8.94], [9.369, 3.248, 22.12], [1.864, 10.108, 21.501], [2.499, 8.626, 16.375], [1.788, 6.431, 17.704], [7.462, 8.236, 16.034], [0.529, 5.717, 12.412], [3.306, 8.508, 21.95], [2.513, 4.266, 15.888], [7.771, 4.488, 20.262], [8.382, 4.614, 18.252], [9.948, 8.592, 23.765], [5.999, 3.65, 20.814], [1.894, 1.513, 23.426], [3.075, 1.472, 21.763], [3.583, 8.442, 18.229], [5.075, 5.544, 20.871], [0.977, 2.966, 16.243], [4.123, 3.29, 21.916], [8.681, 1.329, 21.916], [0.516, 10.348, 19.873], [0.228, 8.432, 19.493], [6.805, 4.664, 22.661], [5.896, 10.408, 20.794], [7.192, 1.092, 16.765], [9.76, 6.942, 21.879], [7.207, 7.655, 23.691], [5.931, 6.528, 22.74], [10.42, 8.41, 16.55], [9.874, 10.083, 21.625], [1.499, 3.464, 21.627], [1.975, 8.56, 23.58], [6.76, 2.015, 21.602], [4.546, 1.313, 19.982], [0.621, 6.834, 23.34], [1.718, 6.724, 21.641], [9.853, 1.712, 20.159], [6.271, 7.21, 19.43], [2.416, 4.999, 19.889], [1.887, 4.939, 23.649], [3.217, 1.643, 18.418], [0.187, 1.02, 15.443], [7.604, 0.276, 19.748], [8.364, 1.348, 18.326], [7.876, 8.101, 18.748], [8.714, 5.152, 21.881], [7.083, 2.896, 18.648], [0.709, 3.384, 19.695], [1.992, 3.314, 18.135], [1.102, 6.668, 19.664], [3.018, 5.085, 21.941], [0.506, 3.296, 23.321], [4.446, 6.702, 18.08], [8.377, 8.451, 22.286], [9.89, 1.331, 23.608], [1.135, 10.167, 16.709], [10.152, 5.149, 19.764], [2.392, 1.321, 16.554], [7.374, 10.245, 22.284], [3.508, 4.892, 17.475], [9.91, 5.122, 23.661], [5.034, 4.954, 16.029], [5.391, 8.3, 21.503], [7.419, 6.913, 21.217], [2.887, 7.982, 20.006], [3.936, 6.675, 23.001], [4.302, 10.432, 22.188], [5.248, 9.16, 19.048], [9.054, 6.163, 17.046], [6.135, 2.732, 16.472], [1.925, 1.633, 20.005], [7.645, 3.967, 16.352], [0.682, 10.181, 23.214], [2.418, 1.585, 12.621], [2.601, 6.785, 11.7], [4.781, 4.4, 14.335], [0.059, 3.907, 14.862], [9.948, 3.104, 17.86], [10.365, 5.419, 14.08], [8.885, 1.74, 13.711], [6.731, 5.744, 18.177], [2.291, 10.169, 18.491], [10.198, 0.236, 18.015], [2.302, 5.744, 13.246], [5.494, 7.721, 11.549], [4.533, 3.064, 17.792], [1.259, 6.429, 14.67], [8.68, 5.724, 14.034], [8.801, 7.912, 17.262], [4.686, 0.626, 13.143], [7.054, 5.982, 15.733], [4.454, 6.342, 11.762], [1.286, 7.285, 16.22]]}, "structure_after_r2SCAN": {"cell_angstrom": [10.5, 10.5, 29.0], "elements": "O O Si Si Si O O O Si O O Si O O Si O Si O Si Si O O O O O Si O Si O O O O Si O Si Si O O Si O O O O Si O O O O O O Si O O Si O O O O O O Si O Si O Si Si O O O Si Si O O O O O O O Hf O O Hf O Hf O Hf Hf O Hf O Hf Hf O O Hf O O O Hf O O O O O O Hf O O Hf O O Hf O O Hf O Hf O Hf O Hf Hf Hf O Hf O Hf O O O Hf O O O O O O O O O Hf O O Hf O O Al O O Al O O O O Al O O O O Al Eu Eu Al Al", "tags": "11100011100110011011101000011110000000100010011110101111001111101011100022111121112122111221121122212221122111211111211112212211121212112211111211111111111111111111", "positions_angstrom": [[8.142, 8.725, 11.063], [0.184, 2.887, 12.105], [1.124, 6.675, 11.119], [5.177, 0.056, 6.974], [10.236, 8.836, 7.36], [8.065, 0.122, 8.673], [5.318, 2.445, 14.513], [10.185, 1.637, 9.12], [7.531, 9.032, 14.676], [1.141, 4.42, 7.753], [4.697, 5.555, 5.793], [1.786, 2.823, 11.842], [8.977, 9.738, 14.522], [2.021, 5.082, 5.389], [1.091, 3.98, 6.187], [1.511, 0.083, 10.551], [7.198, 7.676, 11.909], [6.965, 6.523, 6.937], [8.627, 1.322, 9.612], [4.729, 4.202, 9.485], [1.106, 6.24, 9.577], [5.476, 10.496, 8.537], [8.524, 7.014, 9.31], [4.266, 1.364, 6.575], [8.49, 2.088, 6.944], [3.159, 6.142, 5.919], [2.283, 10.496, 5.603], [5.741, 1.283, 9.67], [1.874, 2.6, 10.244], [3.181, 4.662, 9.363], [7.692, 6.144, 11.626], [9.384, 10.019, 6.564], [2.674, 8.983, 6.117], [4.204, 9.258, 6.694], [2.622, 1.268, 6.587], [8.585, 3.684, 6.6], [8.774, 4.814, 7.781], [2.877, 6.382, 7.506], [1.27, 1.3, 9.471], [6.706, 0.15, 6.368], [2.934, 7.616, 5.235], [1.292, 8.655, 6.949], [0.388, 10.292, 12.875], [8.154, 0.487, 7.095], [1.854, 2.555, 6.009], [8.864, 1.126, 11.198], [5.166, 4.994, 10.824], [7.463, 7.839, 13.535], [4.738, 2.572, 9.487], [9.471, 7.399, 7.167], [9.18, 2.336, 12.217], [7.084, 4.106, 6.01], [6.426, 4.756, 13.589], [9.941, 0.394, 14.032], [7.204, 2.144, 9.526], [4.15, 5.732, 13.477], [10.009, 3.853, 5.754], [5.543, 4.683, 8.157], [3.021, 9.599, 12.743], [10.553, 7.874, 11.116], [9.353, 8.242, 10.044], [8.184, 3.564, 11.971], [1.841, -0.024, 12.151], [2.164, 1.002, 8.147], [7.729, 4.931, 12.674], [2.068, 5.464, 8.57], [2.62, 3.98, 12.526], [5.575, 0.71, 11.16], [6.196, 9.881, 14.506], [8.352, 6.4, 7.799], [6.032, 5.204, 6.683], [10.206, 9.215, 8.94], [9.875, 2.914, 21.694], [2.369, 9.774, 21.076], [2.858, 8.327, 16.056], [2.158, 6.082, 17.339], [7.791, 8.124, 16.037], [0.635, 5.604, 12.251], [3.812, 8.175, 21.524], [3.066, 3.975, 15.508], [8.334, 4.103, 19.857], [8.829, 4.396, 17.857], [10.454, 8.258, 23.339], [6.52, 3.33, 20.379], [2.4, 1.179, 23.0], [3.581, 1.138, 21.338], [4.061, 8.238, 17.841], [5.602, 5.231, 20.458], [1.45, 2.719, 15.866], [4.629, 2.956, 21.49], [9.186, 0.995, 21.49], [1.002, 10.012, 19.465], [0.718, 8.106, 19.038], [7.31, 4.33, 22.235], [6.402, 10.141, 20.374], [7.639, 0.963, 16.367], [10.266, 6.608, 21.453], [7.712, 7.321, 23.266], [6.437, 6.194, 22.314], [10.777, 8.236, 16.273], [10.38, 9.749, 21.199], [2.005, 3.13, 21.201], [2.481, 8.226, 23.154], [7.25, 1.682, 21.168], [4.965, 0.957, 19.569], [1.126, 6.501, 22.914], [2.223, 6.39, 21.216], [10.339, 1.371, 19.781], [6.679, 6.95, 19.154], [3.025, 4.762, 19.428], [2.392, 4.605, 23.224], [3.63, 1.381, 18.04], [0.517, 0.858, 15.195], [8.091, 0.053, 19.329], [8.811, 1.142, 17.904], [8.358, 7.85, 18.653], [9.22, 4.818, 21.455], [7.439, 2.633, 18.291], [1.056, 2.99, 19.339], [2.327, 3.021, 17.755], [1.575, 6.349, 19.297], [3.523, 4.751, 21.515], [1.012, 2.963, 22.895], [4.853, 6.476, 17.742], [8.882, 8.117, 21.86], [10.396, 0.998, 23.182], [1.551, 9.92, 16.326], [10.689, 4.83, 19.443], [2.853, 1.044, 16.157], [7.879, 9.911, 21.858], [3.864, 4.662, 17.3], [10.416, 4.788, 23.235], [5.411, 4.698, 15.934], [5.896, 7.966, 21.077], [7.916, 6.538, 20.853], [3.362, 7.721, 19.595], [4.442, 6.341, 22.576], [4.808, 10.098, 21.762], [5.725, 8.906, 18.672], [9.505, 5.999, 16.807], [6.513, 2.598, 16.23], [2.371, 1.331, 19.612], [8.025, 3.822, 16.05], [1.188, 9.848, 22.788], [2.391, 1.495, 12.596], [2.708, 6.747, 11.645], [4.78, 4.203, 14.318], [0.382, 3.76, 14.723], [10.292, 2.807, 17.546], [10.507, 5.214, 13.892], [9.019, 1.669, 13.675], [7.176, 5.508, 17.92], [2.724, 9.897, 18.086], [10.656, -0.012, 17.664], [2.433, 5.622, 13.11], [5.608, 7.72, 11.677], [4.906, 2.85, 17.601], [1.401, 6.221, 14.476], [8.817, 5.417, 13.821], [9.223, 7.73, 17.122], [4.816, 0.466, 13.151], [7.27, 5.895, 15.509], [4.571, 6.329, 11.787], [1.579, 7.052, 15.981]]}, "run_times": ["melt and quench of 2 cells with the learned potential PET-MAD, 64 runs (164 atoms): 3,118 to 6,490 s each on 4 vCPUs (AMD EPYC).", "r²SCAN relaxation in VASP, 128 runs (164 atoms): 824 to 10,440 s each on 16 vCPUs (AMD EPYC, Intel Xeon).", "HSE06 single point in VASP, 4 runs (164 atoms): 1,146 to 2,116 s each on 16 vCPUs (AMD EPYC)."]}